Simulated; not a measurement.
{"material": "amorphous SiO₂/largely crystalline HfO₂ with an oxide layer of 75% Nb and 25% Ac", "family": "dipole layers between amorphous silica and largely crystalline hafnia", "design": {"dopant": "Ac", "codopant": "Nb", "share": 75}, "added_cations_1e14_per_cm2": {"Ac": 1.81, "Nb": 5.44}, "method": "Learned potentials made this structure. NEP89 quenched the two films, and PET-MAD relaxed them, and then, with every mass set to 25 u, melted the middle of the stack at 5000 K, held it at 3200 K for 4.5 ps, cooled it to 1400 K in 9 ps and then to 100 K, and relaxed it. r²SCAN at 500 eV (PAW, Γ point, dipole correction) then relaxed it for up to 12 steps, towards 0.12 eV/Å. Atoms tagged 0 stayed where the potentials put them, and those tagged 2 moved as one body. The undoped stacks' and crystalline oxides' values were calculated beforehand in the DFT code, with the same PAW files. A threshold shift is the vacuum step of a blank, which is the same stack with a layer of HfO₂, less this stack's.", "check_against_measurements": "This method missed its check: for six elements, differences between mean shifts were 0.32 V off, where 0.25 was allowed and predicting no change gives 0.44. That supports a large change's direction, and not its size. The other quantities are unchecked. No measured shift was compared for Ac. No measured shift was compared for Nb.", "limits": "There is no silicon channel, gate metal or fixed charge, and the layer was put at the interface by hand. The potentials have no explicit long-range electrostatics. PET-MAD's energies favour large dipoles more than r²SCAN's do, so it probably exaggerates differences between layers. The slab's free faces can set its gap. The melt's height is fixed by an assumed volume for each oxide, which the added thickness mostly repeats.", "note": "This is one small glass. Its step scatters from glass to glass by 0.6 to 1.2 V, depending on the layer, so only the mean of many is a prediction. A state's shares are as the DFT code divides it among the atoms, and another division would give other shares.", "zero_of_the_shifts": "The blank only adds HfO₂ to HfO₂, which should shift nothing, yet its vacuum step lies 0.26 ± 0.05 V from that of the stack with no layer, for an unknown cause. So the zero of these shifts is unsure by about that much, and those from the blank were mostly more negative than the measured ones. This layer's mean shift is negative from the blank and positive from the stack with no layer, so the calculation doesn't show which way it moves a threshold.", "threshold_shift_of_all_cells_V": {"mean": -0.181, "standard_error": 0.074, "cells": 128, "mean_from_the_stack_with_no_layer": 0.084}, "r2SCAN": {"vacuum_step_hafnia_less_silica_eV": -1.454, "slab_gap_eV": 3.254, "highest_filled_state_shares": {"O": 0.95, "Si": 0.0, "Hf": 0.04, "Ac": 0.0, "Nb": 0.0}, "lowest_empty_state_shares": {"O": 0.29, "Si": 0.0, "Hf": 0.05, "Ac": 0.01, "Nb": 0.65}, "threshold_shift_V": 0.57, "largest_force_left_eV_per_angstrom": 0.42, "dopants": {"Ac": {"effective_coordination_number": 5.4, "oxygen_bond_angstrom": 2.506, "share_of_its_oxygens_on_Si": 0.2, "share_of_its_oxygens_on_Hf": 0.5}, "Nb": {"effective_coordination_number": 4.97, "oxygen_bond_angstrom": 1.948, "share_of_its_oxygens_on_Si": 0.15, "share_of_its_oxygens_on_Hf": 0.54}}, "Si_O_Si_bridges": 45, "oxygens_on_one_Si": 6, "O_O_bonds": 0}, "structure_from_the_learned_potentials": {"cell_angstrom": [10.5, 10.5, 30.0], "elements": "O Si O O O O Si O O O Si O O Si O O Si Si Si O O Si O O O Si Si O Si O O O Si O O Si Si O O Si O Si O Si O O O O Si Si O O Si O O Si O O Si O O O O O O O Si O O O Si O O O Hf O O O O O Hf O O Hf O O Hf O O O Hf O O O Hf O O O Hf O Hf O O O O O O O O O O O Hf O O Hf Hf Hf O O Hf O O Hf Hf Hf Hf Hf Hf Hf O O O Hf Hf Hf O O O O O O Hf O O O O Ac O Nb O Nb O O O O O Nb O O O Nb O O Nb O O Ac Nb O", "tags": "01001000101100110111010010110011010010011000100000010010000101110110111111221222111211221221211221211122211212222211212222212122211111112111121211111111111111111111111111", "positions_angstrom": [[7.891, 5.193, 6.489], [9.281, 1.778, 10.577], [6.822, 0.282, 8.219], [1.609, 0.13, 8.169], [1.904, 1.468, 10.42], [0.536, 1.276, 6.048], [8.693, 3.921, 7.153], [8.406, 7.182, 8.19], [3.619, 2.182, 12.505], [0.491, 7.145, 8.083], [8.824, 4.624, 10.273], [7.779, 1.764, 10.027], [2.058, 3.404, 5.539], [9.74, 7.282, 9.129], [9.606, 6.064, 10.249], [6.89, 8.688, 10.057], [4.563, 2.6, 8.428], [1.828, 9.621, 12.901], [1.891, 5.379, 11.692], [7.301, 4.671, 10.778], [5.439, 8.671, 7.922], [9.577, 9.333, 11.514], [3.94, 5.146, 5.4], [1.858, 6.798, 5.81], [2.269, 6.07, 10.253], [4.308, 0.776, 6.099], [5.902, 5.286, 11.326], [0.415, 9.005, 12.373], [6.03, 9.64, 9.073], [7.02, 7.79, 6.016], [5.342, 8.98, 12.133], [4.438, 2.48, 15.278], [7.302, 1.797, 8.485], [9.788, 8.657, 10.028], [4.41, 7.724, 5.655], [0.564, 7.515, 6.486], [6.746, 8.27, 11.628], [9.622, 7.086, 5.858], [4.414, 2.258, 5.35], [2.934, 2.525, 11.073], [9.477, 0.486, 11.54], [1.221, 1.483, 8.972], [6.127, 2.892, 8.525], [3.434, 6.524, 6.136], [5.273, 4.301, 12.468], [3.928, 3.719, 7.473], [5.436, 10.142, 5.742], [4.317, 1.161, 7.691], [8.194, 6.815, 6.61], [3.628, 3.622, 5.884], [8.135, 2.38, 7.201], [8.388, 0.747, 18.992], [0.884, 2.815, 6.468], [3.536, 6.479, 7.746], [10.139, 1.491, 9.242], [1.424, 10.497, 6.548], [8.848, 4.271, 8.714], [2.868, 0.084, 5.811], [5.616, 8.594, 6.306], [9.526, 3.336, 11.095], [0.703, 9.109, 6.229], [6.432, 6.716, 11.943], [2.009, 3.798, 11.386], [4.881, 10.342, 9.989], [10.112, 3.799, 6.38], [4.02, 2.759, 9.924], [3.641, 6.518, 9.438], [1.507, 2.741, 7.985], [4.878, 5.615, 10.056], [8.203, 8.74, 12.214], [4.168, 9.293, 11.011], [3.857, 8.009, 10.064], [6.67, 1.443, 16.852], [10.34, 8.691, 20.109], [10.126, 0.601, 23.12], [8.378, 9.985, 22.833], [4.827, 5.734, 19.096], [6.626, 9.663, 24.645], [8.377, 7.261, 22.641], [8.374, 2.012, 22.634], [1.342, 6.931, 17.273], [1.474, 3.334, 18.86], [5.651, 4.012, 17.116], [4.875, 8.516, 24.222], [10.327, 5.701, 16.87], [0.564, 5.624, 12.545], [1.375, 8.517, 24.226], [1.374, 4.739, 22.836], [0.069, 8.657, 17.258], [4.875, 9.986, 22.831], [8.375, 3.263, 24.22], [3.083, 3.341, 20.911], [8.376, 4.736, 22.834], [2.214, 8.243, 18.595], [10.165, 4.386, 18.48], [3.127, 1.97, 24.589], [3.13, 7.222, 24.598], [3.196, 8.66, 20.813], [6.626, 5.85, 23.125], [6.517, 6.399, 17.41], [8.5, 7.337, 20.481], [1.14, 0.391, 18.913], [4.873, 4.738, 22.834], [6.622, 7.222, 24.593], [6.624, 1.971, 24.588], [3.094, 6.1, 20.94], [6.57, 3.298, 20.256], [4.872, 7.263, 22.638], [2.983, 5.555, 17.388], [4.873, 2.012, 22.634], [10.122, 1.969, 24.593], [1.375, 9.987, 22.833], [3.125, 0.601, 23.119], [1.372, 7.265, 22.643], [5.147, 0.82, 18.984], [8.397, 2.112, 20.515], [8.377, 8.515, 24.224], [2.957, 4.691, 19.384], [3.124, 9.663, 24.646], [1.372, 2.014, 22.636], [4.874, 3.263, 24.22], [10.127, 9.662, 24.649], [10.123, 7.22, 24.602], [1.431, 7.449, 20.551], [10.125, 5.853, 23.128], [1.27, 2.023, 20.45], [1.374, 3.265, 24.222], [6.627, 0.6, 23.118], [3.124, 5.853, 23.126], [4.903, 7.402, 20.507], [10.096, 0.927, 21.043], [3.092, 0.809, 20.749], [6.664, 8.556, 20.868], [6.684, 9.943, 19.46], [6.84, 4.931, 18.983], [4.801, 2.202, 20.52], [6.624, 4.411, 24.647], [10.371, 3.084, 16.854], [8.641, 5.8, 19.143], [10.176, 6.365, 21.133], [4.24, 7.47, 15.889], [10.125, 4.41, 24.65], [3.254, 9.929, 19.15], [3.123, 4.411, 24.649], [8.592, 2.799, 15.051], [3.108, 5.648, 12.837], [4.992, 8.792, 18.953], [10.471, 4.651, 14.597], [4.48, 5.205, 14.946], [8.575, 2.112, 16.705], [3.479, 0.738, 17.19], [4.894, 5.799, 16.841], [2.713, 8.402, 13.584], [1.642, 6.558, 15.235], [1.608, 0.252, 13.986], [6.698, 6.072, 20.827], [8.241, 8.74, 18.833], [9.944, 9.811, 18.527], [9.968, 3.343, 20.318], [1.15, 5.912, 19.115], [2.842, 9.914, 11.658], [3.252, 6.855, 14.408], [9.662, 0.558, 16.735], [6.636, 0.817, 21.018], [4.939, 2.063, 17.196], [8.244, 3.445, 18.199], [4.153, 3.034, 18.705], [1.528, 1.361, 15.992], [3.925, 3.575, 13.822], [2.108, 3.527, 14.478]]}, "structure_after_r2SCAN": {"cell_angstrom": [10.5, 10.5, 30.0], "elements": "O Si O O O O Si O O O Si O O Si O O Si Si Si O O Si O O O Si Si O Si O O O Si O O Si Si O O Si O Si O Si O O O O Si Si O O Si O O Si O O Si O O O O O O O Si O O O Si O O O Hf O O O O O Hf O O Hf O O Hf O O O Hf O O O Hf O O O Hf O Hf O O O O O O O O O O O Hf O O Hf Hf Hf O O Hf O O Hf Hf Hf Hf Hf Hf Hf O O O Hf Hf Hf O O O O O O Hf O O O O Ac O Nb O Nb O O O O O Nb O O O Nb O O Nb O O Ac Nb O", "tags": "01001000101100110111010010110011010010011000100000010010000101110110111111221222111211221221211221211122211212222211212222212122211111112111121211111111111111111111111111", "positions_angstrom": [[7.891, 5.193, 6.489], [9.303, 1.767, 10.565], [6.822, 0.282, 8.219], [1.609, 0.13, 8.169], [1.841, 1.635, 10.457], [0.536, 1.276, 6.048], [8.693, 3.921, 7.153], [8.406, 7.182, 8.19], [3.805, 1.976, 12.443], [0.491, 7.145, 8.083], [8.894, 4.618, 10.263], [7.798, 1.791, 10.021], [2.058, 3.404, 5.539], [9.74, 7.282, 9.129], [9.65, 6.063, 10.24], [6.882, 8.698, 10.072], [4.563, 2.6, 8.428], [1.791, 9.734, 12.876], [2.139, 5.538, 11.587], [7.387, 4.683, 10.789], [5.439, 8.671, 7.922], [9.573, 9.326, 11.537], [3.94, 5.146, 5.4], [1.858, 6.798, 5.81], [2.322, 5.916, 10.012], [4.308, 0.776, 6.099], [5.958, 5.302, 11.218], [0.391, 8.997, 12.428], [6.03, 9.64, 9.073], [7.02, 7.79, 6.016], [5.276, 8.905, 12.138], [4.741, 2.355, 15.049], [7.302, 1.797, 8.485], [9.772, 8.646, 10.048], [4.41, 7.724, 5.655], [0.564, 7.515, 6.486], [6.733, 8.268, 11.634], [9.622, 7.086, 5.858], [4.414, 2.258, 5.35], [3.037, 2.508, 11.124], [9.47, 0.473, 11.528], [1.221, 1.483, 8.972], [6.127, 2.892, 8.525], [3.434, 6.524, 6.136], [5.281, 4.26, 12.249], [3.928, 3.719, 7.473], [5.436, 10.142, 5.742], [4.317, 1.161, 7.691], [8.194, 6.815, 6.61], [3.628, 3.622, 5.884], [8.135, 2.38, 7.201], [8.953, 0.847, 18.662], [0.884, 2.815, 6.468], [3.536, 6.479, 7.746], [10.135, 1.45, 9.219], [1.424, 10.497, 6.548], [8.848, 4.271, 8.714], [2.868, 0.084, 5.811], [5.616, 8.594, 6.306], [9.607, 3.327, 11.066], [0.703, 9.109, 6.229], [6.457, 6.705, 11.932], [2.465, 3.923, 11.698], [4.874, 10.318, 9.997], [10.112, 3.799, 6.38], [4.026, 2.747, 9.904], [3.711, 6.497, 9.366], [1.507, 2.741, 7.985], [5.008, 5.65, 9.92], [8.18, 8.747, 12.234], [4.127, 9.251, 10.974], [3.851, 7.976, 10.023], [7.15, 1.399, 16.626], [10.896, 8.752, 19.755], [10.706, 0.688, 22.778], [8.958, 10.072, 22.491], [5.404, 5.837, 18.726], [7.206, 9.75, 24.303], [8.957, 7.348, 22.299], [8.954, 2.099, 22.292], [1.891, 6.97, 16.959], [2.038, 3.398, 18.515], [6.038, 3.957, 16.611], [5.455, 8.603, 23.88], [10.826, 5.788, 16.623], [0.812, 5.768, 12.414], [1.955, 8.604, 23.884], [1.954, 4.826, 22.494], [0.668, 8.72, 16.892], [5.455, 10.073, 22.488], [8.955, 3.35, 23.878], [3.652, 3.439, 20.599], [8.956, 4.824, 22.491], [2.794, 8.291, 18.266], [10.703, 4.457, 18.203], [3.706, 2.057, 24.247], [3.71, 7.309, 24.256], [3.766, 8.738, 20.494], [7.205, 5.937, 22.782], [7.11, 6.223, 16.931], [9.093, 7.441, 20.142], [1.662, 0.456, 18.556], [5.453, 4.825, 22.492], [7.202, 7.309, 24.251], [7.204, 2.058, 24.245], [3.679, 6.186, 20.594], [7.1, 3.402, 19.975], [5.452, 7.35, 22.296], [3.547, 5.611, 17.081], [5.453, 2.099, 22.291], [10.702, 2.056, 24.25], [1.955, 10.074, 22.491], [3.705, 0.688, 22.776], [1.952, 7.352, 22.301], [5.686, 0.89, 18.718], [8.944, 2.216, 20.174], [8.957, 8.602, 23.882], [3.524, 4.765, 19.056], [3.704, 9.75, 24.304], [1.952, 2.101, 22.294], [5.454, 3.35, 23.877], [10.707, 9.749, 24.307], [10.703, 7.307, 24.26], [2.008, 7.531, 20.208], [10.705, 5.94, 22.785], [1.826, 2.093, 20.112], [1.954, 3.352, 23.88], [7.207, 0.687, 22.776], [3.704, 5.94, 22.784], [5.462, 7.495, 20.161], [10.661, 1.015, 20.706], [3.632, 0.894, 20.415], [7.248, 8.649, 20.519], [7.246, 10.033, 19.119], [7.377, 5.04, 18.678], [5.362, 2.298, 20.208], [7.204, 4.498, 24.305], [10.799, 3.134, 16.596], [9.182, 5.895, 18.83], [10.753, 6.448, 20.791], [4.893, 7.516, 15.466], [10.704, 4.497, 24.307], [3.813, 10.009, 18.808], [3.703, 4.498, 24.307], [8.881, 2.875, 14.876], [3.412, 6.311, 12.366], [5.565, 8.872, 18.616], [10.684, 4.714, 14.416], [4.698, 5.213, 14.585], [9.022, 2.138, 16.492], [3.995, 0.685, 16.963], [5.391, 5.792, 16.398], [2.753, 8.765, 13.82], [2.2, 6.505, 14.973], [1.516, 0.561, 13.686], [7.254, 6.171, 20.493], [8.799, 8.82, 18.464], [10.487, 9.861, 18.143], [10.544, 3.43, 20.024], [1.719, 5.966, 18.801], [2.76, 9.827, 11.556], [3.659, 7.135, 14.07], [10.137, 0.588, 16.438], [7.236, 0.9, 20.682], [5.428, 2.056, 16.91], [8.737, 3.497, 17.985], [4.717, 3.106, 18.401], [1.984, 1.422, 15.793], [4.137, 3.48, 13.677], [2.406, 3.584, 14.388]]}, "run_times": ["melt and quench of 2 cells with the learned potential PET-MAD, 64 runs (170 atoms): 3,037 to 6,193 s each on 4 vCPUs (AMD EPYC, Intel Xeon).", "r²SCAN relaxation, 128 runs (170 atoms): 350 to 2,711 s each on 16 vCPUs (AMD EPYC, Intel Xeon).", "HSE06 single point, 4 runs (170 atoms): 1,071 to 3,193 s each on 16 vCPUs (AMD EPYC, Intel Xeon)."]}